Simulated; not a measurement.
{"formula": "Ba3Sr2Ca3", "space_group": "Pmmn", "property": "Bader charges", "method": {"name": "r²SCAN, with Bader's analysis of the density", "program": "our DFT code", "known_error": "In our tests on over 100 crystals, our DFT code's and VASP's mean charges of an element differed by 0.01 e in the median, and by about 0.3 e at most, in perchlorates, where our DFT code's match a calculation with all the electrons."}, "notes": ["Sites are numbered by element in the order of the structure's list, and are given only where an element's atoms differ by 0.05 e or more.", "A Bader charge is not an oxidation state: in a salt it's usually smaller, and in an alloy it also counts how the atoms share the space.", "Our own script averages the atoms' charges, and gives any maximum of the density on a bond between two like atoms of a non-metal or metalloid to those atoms."], "caution": "Some of these results are doubtful; see the notes after them.", "values": {"mean_charges_e": null}, "structure": {"origin_choice": 2, "cell": {"a": 6.85, "b": 17.131, "c": 7.41}, "sites": [["Ba", "2a", 0.25, 0.25, 0.1592], ["Ba", "4e", 0.25, 0.6198, 0.6695], ["Sr", "4e", 0.25, 0.1236, 0.6737], ["Ca", "2b", 0.25, 0.75, 0.1755], ["Ca", "4e", 0.25, 0.5053, 0.1588]], "relaxed_in": "r²SCAN", "starting_structure": "a calculated one from the Alexandria database"}, "ground_state": {"method": "r²SCAN", "program": "our DFT code", "energy_above_hull_meV_per_atom": 0, "magnetic_order": "ferrimagnetic", "kind_of_order_is_decided_in_this_method": false}, "notes_on_the_results": {"notes": ["A run for this analysis departs from the ground state's: the energy differs by over 25 meV per atom. So one of the two isn't converged, or they are in different states. For that reason its figures, which follow, don't count as the crystal's values.", "Bader charges, in e, as each element's mean: Ba +0.46, Sr +0.63 and Ca −0.88.", "Where an element's atoms differ, their charges by site are: Ba1 +0.36, Ba2 +0.51, Ca1 −1.04 and Ca2 −0.80.", "The atoms' regions have mean volumes, in Å³, of: Ba 49.2, Sr 40.6 and Ca 68.6.", "The remaining notes are on the crystal's structure and ground state.", "The crystal's relaxation moved far from the starting structure.", "The crystal's relaxation began in space group P-1 with 16 atoms in the primitive cell, and ended within 0.03 Å of the higher symmetry of space group Pmmn.", "The magnetic order is undecided, since a rougher run with opposed spins, which are slight within the atomic spheres, ended near or below parallel spins and wasn't followed up. DFT often gives a metal weak moments that the real one lacks, so this one's may not be real."]}, "run_times": {"this_property": ["Our DFT code, r²SCAN single point with Bader charges, 2 runs (16 atoms, 120 k-points, spin-polarised): 13 to 16 min each on 32 vCPUs (Intel Xeon)."]}}